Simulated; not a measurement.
{"material": "A free film of tetragonal (P4₂/nmc) HfO2 with (101) faces, 6 layers of cations thick, at its crystal's own lattice, with 2 × (H2O taken up) on each face of the cell, doped with 1 × (1 La for Hf and 1 interstitial H) in the cell", "series": ["A free film of tetragonal (P4₂/nmc) HfO2 with (101) faces, 6 layers of cations thick, at its crystal's own lattice, with both faces ended alike, doped with 1 × (1 La for Hf and 1 interstitial H) in the cell. What changes is the ending.", "A free film of HfO2, 6 layers of cations thick, with 4 in each, at its crystal's own lattice, with 2 × (H2O taken up) on each face of the cell, doped with 1 × (1 La for Hf and 1 interstitial H) in the cell. What changes is the phase and its face.", "A free film of tetragonal (P4₂/nmc) HfO2 with (101) faces, 6 layers of cations thick, at its crystal's own lattice, with 2 × (H2O taken up) on each face of the cell, doped with 1 × (a dopant's neutral group) in the cell. What changes is the dopant.", "A free film of a compound in the phase tetragonal (P4₂/nmc) with (101) faces, 6 layers of cations thick, at its crystal's own lattice, with 2 × (H2O taken up) on each face of the cell, doped with 1 × (1 La for the host's cation and 1 interstitial H) in the cell. What changes is the compound."], "method": "Plane-wave PAW DFT in VASP 6.6.1, with static nuclei and a 600 eV cutoff, on a neutral periodic film of Hf23LaO52H9 with 14 Å of vacuum and a dipole correction. It was cut from the crystal's r²SCAN+rVV10 structure (indexed on a cell of 3.565, 3.565 and 5.157 Å at 90.0°, 90.0° and 90.0°), with a face of 7.131 × 7.212 Å at 60.4°. Energies are on a 1×2 k-mesh that is shifted off Γ. Levels are on a 2×2 one with Γ, which can miss a band's edge, and so are HSE06's energies, as differences from r²SCAN+rVV10's. One-shot HSE06 is HSE06's energy and levels on r²SCAN+rVV10's orbitals, without self-consistency. There is no vibrational energy, substrate or electrode. The cell has 24 cation sites, 4 in each layer, so the dopants aren't dilute. At each depth the learned potential PET-MAD, with an electrostatic term of ours, searched their sites and surroundings, from the undoped film's r²SCAN+rVV10 structure. The dopants stay in the named layers of cations, or for an anion beside them, and anything that only balances their charge may lie about a layer further. The middle is only 2 layers under a face's, so it isn't the bulk. It is both central layers, which dopants may share, so the sign of the vacuum's step there can depend on which the search took. The faces' water and hydroxyls start as in the undoped film. Their protons may move, and their O may be replaced or taken, but they weren't otherwise searched again. A vacancy is the undoped film's site that ends empty, so one at an adsorbed water's or hydroxyl's place means that this has filled the vacancy in the lattice. r²SCAN+rVV10 relaxed the lowest few, with every atom free and steps from PET-MAD, and the other functionals' values are single points on the lowest that keeps the phase, or failing that the lowest. For the solution energy the undoped film takes up 1 cation of hexagonal La2O3 and 0.5 H2O and gives off 1 cation of monoclinic HfO2, with molecules as free ones at 0 K. By our own mark, a doped film keeps its phase if the bonds of the half of its cations that lie furthest from the dopants are, as vectors, within 0.16 Å of the undoped film's on average.", "known_errors": ["r²SCAN+rVV10's segregation energies, against 4 estimated from annealed surfaces (Y in ZrO2 and Al2O3, Ca in MgO and Mg in Al2O3): 143% off on average (our mark is 50%), and 3 are too large in size; 4 of 4 have the right sign. This missed our marks. Their trends across dopants, and the solution energies, are unchecked.", "The crystals' ionisation energies in HSE06, one-shot or self-consistent, against 9 from photoemission on oxides and GaN: 7% off on average (our mark is 10%), and 3 are too large in size; the changes between them are 71% off (mark 50%), and 24 of 27 go the right way. This missed our marks.", "A search with twice the effort, from another seed, found a lower form, by over 0.05 eV a cell, in 3 of 35 of the dopants' depths that keep their phase. The largest gain was 1.05 eV a cell, or 70% of their mean solution energy.", "With hydrogen on the faces, the levels depend on which of several nearly tied arrangements is lowest. In 33 of our first 94 watered films with several forms, those within 0.1 eV of each other differed by over 0.5 eV in the vacuum's step, and by up to 1.9 eV, or 30% of an ionisation energy.", "In PBEsol, Quantum ESPRESSO's energies for each area differ from VASP's by 1.1% on average, in 82 of our bare films.", "On average over the 348 of our bare HfO2 films that had both, one-shot HSE06 differs from self-consistent HSE06 by 0.3% in the energy for each area, +0.05 eV (+0.6%) in the ionisation energy and +0.13 eV (+2.5%) in the gap.", "Another code, our DFT code, with its own PAW files, puts the polar, antipolar and tetragonal crystals' r²SCAN+rVV10 energies over the monoclinic's within 2.1 meV per cation of VASP's, and within 3.5%.", "A dopant's own empty level may be further off. One-shot gaps are wider than self-consistent ones by 10% in TiO2, 32% in CeO2, and within 5% of them in our other compounds that had both.", "A doped film often has several nearly tied forms, and which is lowest can change the vacuum's step by 1 eV, or as much as its whole size."], "doubts": ["Some of these results are doubtful; see the notes after them."], "thickness_at_the_crystal's_density_nm": 1.76, "segregation_energy_eV_per_La": {"about": "The film's energy with the dopants there, over that with them in its middle.", "in the top layer": {"r²SCAN+rVV10": -1.931, "r²SCAN": -1.838, "PBEsol": -1.663, "LDA": -1.809, "one-shot HSE06": -1.836, "methods_agree_on_the_sign": "yes"}, "in the second layer": {"r²SCAN+rVV10": -0.191, "r²SCAN": -0.303, "PBEsol": -0.031, "LDA": 0.333, "one-shot HSE06": -0.323, "methods_agree_on_the_sign": "no"}}, "about_the_edges": "Against the vacuum beside each face. The film's own edges are its last filled and first empty levels, wherever in the film they lie.", "the_undoped_film's_own_edges_eV": {"r²SCAN+rVV10": {"top": {"ionisation_energy": 6.85, "electron_affinity": 2.13}, "bottom": {"ionisation_energy": 6.93, "electron_affinity": 2.21}, "gap": 4.72}, "one-shot HSE06": {"top": {"ionisation_energy": 7.64, "electron_affinity": 1.65}, "bottom": {"ionisation_energy": 7.72, "electron_affinity": 1.73}, "gap": 5.99}}, "about_the_sites": "Coordinations are Hoppe's effective ones, with their weighted bond lengths, and charges are Bader's.", "with_the_dopants": {"in the top layer": {"search": "PET-MAD relaxed 966 starts, of which 94 left the phase, and r²SCAN+rVV10 relaxed 8. Of PET-MAD's starts, 6 came from the forms that like dopants or hosts take. The others ended +0.00 (out of the phase), +0.10 (out of the phase), +0.10 (out of the phase), +0.12 (out of the phase), +0.17 (out of the phase), +0.17 (out of the phase) and +0.17 (out of the phase) eV from this one.", "r²SCAN+rVV10_change_in_the_bonds_far_from_them_A": 0.22, "that_change_in_each_layer_from_the_top_A": [0.53, 0.52, 0.49, 0.36, 0.19, 0.08], "solution_energy_eV_per_La": {"r²SCAN+rVV10": -1.93, "r²SCAN": -1.89, "PBEsol": -1.692, "LDA": -1.846, "one-shot HSE06": -1.851, "methods_agree_on_the_sign": "yes"}, "change_from_the_undoped_film_in_the_top's_vacuum_over_the_bottom's_eV": {"r²SCAN+rVV10": -2.53, "r²SCAN": -2.53, "PBEsol": -2.29, "LDA": -2.27}, "the_film's_own_edges_eV": {"r²SCAN+rVV10": {"top": {"ionisation_energy": 4.32, "electron_affinity": 1.2}, "bottom": {"ionisation_energy": 6.92, "electron_affinity": 3.8}, "gap": 3.12}, "one-shot HSE06": {"top": {"ionisation_energy": 5.12, "electron_affinity": 0.93}, "bottom": {"ionisation_energy": 7.72, "electron_affinity": 3.54}, "gap": 4.19}}, "r²SCAN+rVV10_sites": [{"what": "La", "depth_under_the_top_layer_A": -0.36, "coordination": 7.0, "bond_A": 2.467, "bader_charge_e": 2.21}, {"what": "H", "depth_under_the_top_layer_A": -2.77, "distances_to_those_before_A": [2.94]}]}, "in the second layer": {"search": "PET-MAD relaxed 1056 starts, of which 202 left the phase, and r²SCAN+rVV10 relaxed 6. Of PET-MAD's starts, 6 came from the forms that like dopants or hosts take. The others ended -0.40 (out of the phase), -0.34 (out of the phase), -0.27 (out of the phase), -0.21 (out of the phase) and -0.07 (out of the phase) eV from this one.", "r²SCAN+rVV10_change_in_the_bonds_far_from_them_A": 0.14, "that_change_in_each_layer_from_the_top_A": [0.55, 0.5, 0.25, 0.21, 0.14, 0.06], "solution_energy_eV_per_La": {"r²SCAN+rVV10": -0.19, "r²SCAN": -0.355, "PBEsol": -0.06, "LDA": 0.295, "one-shot HSE06": -0.339, "methods_agree_on_the_sign": "no"}, "change_from_the_undoped_film_in_the_top's_vacuum_over_the_bottom's_eV": {"r²SCAN+rVV10": -0.86, "r²SCAN": -0.86, "PBEsol": -0.8, "LDA": -0.82}, "the_film's_own_edges_eV": {"r²SCAN+rVV10": {"top": {"ionisation_energy": 5.98, "electron_affinity": 1.65}, "bottom": {"ionisation_energy": 6.92, "electron_affinity": 2.59}, "gap": 4.33}, "one-shot HSE06": {"top": {"ionisation_energy": 6.78, "electron_affinity": 1.12}, "bottom": {"ionisation_energy": 7.72, "electron_affinity": 2.06}, "gap": 5.66}}, "r²SCAN+rVV10_sites": [{"what": "La", "depth_under_the_top_layer_A": 3.21, "coordination": 7.7, "bond_A": 2.45, "bader_charge_e": 2.17}, {"what": "H", "depth_under_the_top_layer_A": 1.95, "distances_to_those_before_A": [4.22]}]}, "in the middle": {"search": "PET-MAD relaxed 729 starts, of which 121 left the phase, and r²SCAN+rVV10 relaxed 3. Of PET-MAD's starts, 7 came from the forms that like dopants or hosts take. The others ended +0.02 and +0.31 eV from this one.", "r²SCAN+rVV10_change_in_the_bonds_far_from_them_A": 0.07, "that_change_in_each_layer_from_the_top_A": [0.05, 0.12, 0.36, 0.24, 0.12, 0.05], "solution_energy_eV_per_La": {"r²SCAN+rVV10": 0.001, "r²SCAN": -0.052, "PBEsol": -0.03, "LDA": -0.038, "one-shot HSE06": -0.016, "methods_agree_on_the_sign": "too close to tell"}, "change_from_the_undoped_film_in_the_top's_vacuum_over_the_bottom's_eV": {"r²SCAN+rVV10": -0.78, "r²SCAN": -0.78, "PBEsol": -0.71, "LDA": -0.7}, "the_film's_own_edges_eV": {"r²SCAN+rVV10": {"top": {"ionisation_energy": 6.05, "electron_affinity": 2.16}, "bottom": {"ionisation_energy": 6.91, "electron_affinity": 3.02}, "gap": 3.89}, "one-shot HSE06": {"top": {"ionisation_energy": 6.85, "electron_affinity": 1.65}, "bottom": {"ionisation_energy": 7.71, "electron_affinity": 2.5}, "gap": 5.21}}, "r²SCAN+rVV10_sites": [{"what": "La", "depth_under_the_top_layer_A": 6.06, "coordination": 7.7, "bond_A": 2.441, "bader_charge_e": 2.15}, {"what": "H", "depth_under_the_top_layer_A": 7.42, "distances_to_those_before_A": [2.91]}]}}, "r²SCAN+rVV10_structure_with_the_dopants_in_the_top_layer": {"cell_A": [[7.131, 0.0, 0.0], [3.565, 6.269, 0.0], [0.0, 0.0, 34.4]], "fractional_positions": {"H": "0.6422 0.8815 0.7965; 0.7486 0.0246 0.7912; 0.0170 0.1034 0.7905; 0.6042 0.3643 0.7730; 0.0978 0.7842 0.7616; 0.0053 0.5271 0.2391; 0.9718 0.0178 0.2337; 0.6709 0.0744 0.2128; 0.1317 0.2472 0.2035", "O": "0.6073 0.0288 0.7954; 0.9615 0.0327 0.7744; 0.5934 0.3490 0.7455; 0.1544 0.6612 0.7436; 0.0504 0.3265 0.7396; 0.6108 0.7403 0.7382; 0.7867 0.9518 0.7028; 0.2224 0.9560 0.6989; 0.7584 0.4331 0.6883; 0.3216 0.4351 0.6838; 0.9256 0.6229 0.6552; 0.4667 0.6923 0.6512; 0.9125 0.1100 0.6472; 0.4501 0.0823 0.6405; 0.1230 0.7443 0.6095; 0.0773 0.2901 0.6082; 0.5490 0.3704 0.6054; 0.7085 0.7194 0.5942; 0.8050 0.0159 0.5721; 0.2845 0.9327 0.5705; 0.2490 0.4234 0.5609; 0.7947 0.4002 0.5478; 0.4694 0.0606 0.5231; 0.4089 0.6085 0.5222; 0.8928 0.7077 0.5179; 0.0518 0.0208 0.5100; 0.1468 0.3308 0.4859; 0.6295 0.2489 0.4841; 0.5969 0.7338 0.4749; 0.1422 0.7144 0.4569; 0.8178 0.3718 0.4366; 0.7523 0.9247 0.4361; 0.2397 0.0199 0.4326; 0.3958 0.3340 0.4232; 0.4978 0.6421 0.3994; 0.9698 0.5655 0.3971; 0.9423 0.0489 0.3892; 0.4890 0.0254 0.3708; 0.1651 0.6854 0.3515; 0.1021 0.2356 0.3502; 0.5871 0.3279 0.3460; 0.7415 0.6485 0.3372; 0.8512 0.9545 0.3121; 0.3128 0.8737 0.3120; 0.2765 0.3753 0.3009; 0.8447 0.3375 0.2851; 0.5136 0.0006 0.2692; 0.4559 0.5573 0.2654; 0.9219 0.6605 0.2562; 0.1137 0.9443 0.2482; 0.1564 0.3022 0.2271; 0.7244 0.1568 0.2258", "La": "0.4212 0.1269 0.7265", "Hf": "0.9130 0.1473 0.7153; 0.9083 0.6202 0.7143; 0.4285 0.6301 0.7082; 0.2311 0.9656 0.6291; 0.7759 0.9251 0.6276; 0.7566 0.4560 0.6272; 0.2575 0.4263 0.6262; 0.0984 0.7706 0.5466; 0.5747 0.2822 0.5431; 0.1213 0.2315 0.5404; 0.6020 0.7402 0.5377; 0.4450 0.0872 0.4599; 0.9230 0.5971 0.4560; 0.4671 0.5453 0.4536; 0.9474 0.0523 0.4524; 0.7933 0.3960 0.3735; 0.2688 0.9104 0.3710; 0.8134 0.8642 0.3666; 0.2951 0.3648 0.3653; 0.1477 0.7106 0.2883; 0.6421 0.6833 0.2821; 0.6153 0.2283 0.2813; 0.1725 0.1630 0.2799"}}, "notes_on_the_results": {"doubts": ["No film that was relaxed with the dopants in the top layer keeps its phase: the bonds far from them change by 0.22 Å. So the values there, and the segregation energies that count from them, include that rearrangement of the film, and depend on the search.", "The film with the dopants in the second layer is only metastable. Another, in which the bonds far from them change by 0.19 Å, lies 0.40 eV a cell lower in r²SCAN+rVV10. No barrier towards the lower film was calculated, so this one may only rest on a shoulder on the way there.", "PET-MAD hasn't shown that the film with the dopants in the second layer returns to its phase with the host's own atoms put back, so its values may include a lasting rearrangement of the host.", "The undoped film may have such a lower form too, whether or not its own record has found one, so this doesn't show that the dopants cause it."]}, "run_times": ["a crystal's r²SCAN+rVV10 relaxation in VASP, with steps from PET-MAD, 7 runs (5 to 12 atoms): 264 to 519 s each on 8 vCPUs (AMD EPYC).", "a search of the faces with the learned potential PET-MAD, 4 runs (72 to 84 atoms): 217 to 603 s each on 16 vCPUs (AMD EPYC).", "a film's r²SCAN+rVV10 relaxation in VASP, with steps from PET-MAD, 37 runs (72 to 85 atoms): 552 to 3,653 s each on 16 vCPUs (AMD EPYC, Intel Xeon).", "a crystal's r²SCAN+rVV10 relaxation in VASP, with steps from PET-MAD, 3 runs (12 to 24 atoms): 415 to 482 s each on 16 vCPUs (AMD EPYC).", "a search of the dopants' sites with the learned potential PET-MAD, 16 runs (85 atoms): 416 to 1,470 s each on 32 vCPUs (AMD EPYC, Intel Xeon).", "a search of the dopants' sites with the learned potential PET-MAD, 9 runs (85 atoms): 38 to 253 s each on 8 vCPUs (AMD EPYC, Intel Xeon).", "a film's r²SCAN+rVV10 relaxation in VASP, with steps from PET-MAD, 9 runs (85 atoms): 1,704 to 3,056 s each on 32 vCPUs (AMD EPYC, Intel Xeon).", "a film's single points in VASP, in r²SCAN+rVV10, r²SCAN, PBEsol and the LDA, with Bader's charges by critic2, 4 runs (84 to 85 atoms): 1,954 to 2,431 s each on 16 vCPUs (AMD EPYC, Intel Xeon).", "a film's one-shot HSE06 single point in VASP, after one in r²SCAN+rVV10, 4 runs (84 to 85 atoms): 1,338 to 2,183 s each on 32 vCPUs (AMD EPYC, Intel Xeon).", "a crystal's single points in VASP, in r²SCAN+rVV10, r²SCAN, PBEsol and the LDA, with Bader's charges by critic2, 2 runs (5 to 12 atoms): 186 to 244 s each on 8 vCPUs (AMD EPYC).", "a crystal's one-shot HSE06 single point in VASP, after one in r²SCAN+rVV10, 3 runs (5 to 12 atoms): 135 to 234 s each on 8 vCPUs (AMD EPYC).", "a crystal's single points in VASP, in r²SCAN+rVV10, r²SCAN, PBEsol and the LDA, with Bader's charges by critic2 (12 atoms): 176 s on 16 vCPUs (AMD EPYC).", "a molecule's r²SCAN+rVV10 relaxation in VASP, and its single points in the other functionals (3 atoms): 457 s on 16 vCPUs (AMD EPYC)."]}